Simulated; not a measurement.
{"film": "amorphous InGaZnO₄", "defect": "an oxygen vacancy", "method": "Plane-wave PAW DFT in VASP 6.6.1, with the potentials In_d, Ga_d_GW, Zn, O and H, at 450 eV, in a periodic amorphous cell of about 72 metal atoms, made self-consistent at the one k-point (¼, ¼, ¼). Each run begins with a rough one in PBEsol, which in a charged cell gives a BRMIX warning, as it starts from neutral atoms. Every run is a single point at a structure that r²SCAN relaxed in our DFT code, in a cell that a learned potential had quenched. A defect's structure is a minimum from a search about one site. It needn't be the lowest there, nor its charge the stable one. The cell has one defect for about 100 O, and a uniform background cancels any charge. Its O are matched to the perfect film's by the least movement, which also names any vacant site, and a distance from the defect is from the nearest of that site and its H. r²SCAN and LAK are meta-GGAs, and HSE06 is a screened hybrid. A shift is a core electron's binding energy, as XPS sees it, less its element's mean in the perfect cell. An initial-state shift has no hole, and is that of the depth of r²SCAN's 1s level, for the metals too. A shift with the hole comes from the cost in total energy of taking an electron from one atom's O 1s, In 3d, Ga 2p or Zn 2p shell and out of the cell, while the valence electrons relax, without spin, and the atoms and the other core electrons are held. That cost less the 1s level's depth is set against its mean over eight O, or two atoms of that metal, drawn at random from the perfect cell, and the difference is added to the initial-state shift. A defect's cell is aligned with the perfect one on the levels of the half of the atoms that lie furthest from the defect. The atoms described are any hydroxyl's O, the nearest metal to any H on metal and, where electrons are trapped, the nearby metal or pair of metals whose spheres gain most s electrons in r²SCAN. Beside an H, those must also match the metals that hold the electrons in our DFT code. If that leaves no O or no metal, the most changed one is added, which is that within 4 Å whose 1s level the defect moves most, up or down. In, Ga and Zn count as bonded to O within 2.65, 2.35 and 2.5 Å, and to H within 2.45, 2.2 and 2.25, and H to O within 1.3.", "film's_making": "The film is modelled by 8 cubic, periodic and stoichiometric cells of 168 atoms, with no surface and no hydrogen of their own. A learned potential cooled each from a melt, at 10 K/ps from 1,900 to 700 K, at no pressure. r²SCAN relaxed the cells to zero pressure, though a cube keeps a shear stress of about 1 GPa, and aged them: it put a vacancy (neutral, and +2) or a proton at each O, or a hydride beside each metal atom, relaxed, undid that and relaxed again, and kept any form that was over 0.04 eV lower with no O–O or metal–metal bond. A wider search can still find lower ones. A sputtered or ALD film isn't made so, and its structure may differ.", "known_errors": "An initial-state shift can have the wrong sign beside a defect: in our first 450 or so defects, r²SCAN's hole added 0.4 to 1.0 eV at a hydroxyl, and took 0.3 to 1.0 eV from a metal with trapped electrons, 0.2 ± 0.1 from a hydride's metal and 0.1 ± 0.2 from an O beside a vacancy. Beside a charged defect that was alone, with no free carriers, the shifts would be roughly 0.2 eV higher for each positive charge and lower for each negative one, which can be 100% of them, and that isn't added. The few drawn atoms leave the zero of the shifts with a hole unsure by about 0.04 eV, or 8% of a shift of 0.5 eV. In five defects' cells, a cutoff of 600 eV or four k-points moved r²SCAN's shifts by at most 0.01 eV, or 2% of their mean size. Between gases, such shifts were within about 5% of those of PySCF with all electrons, though each metal had only two or three gases. No larger cell was tried, and no second code has repeated a film.", "lab_check": "Against hydroxyls' measured O 1s shifts in eight crystalline hydroxides and oxyhydroxides, r²SCAN's were 14% (0.16 eV) off on average, mostly too small, which passes our bar of 25%. LAK's and HSE06's were 12% off. In amorphous InGaZnO₄, ZnGa₂O₄ and ZnAl₂O₄, seven separations of O 1s from a metal's line, less the same in that metal's own oxide, were 92% (0.23 eV) off in r²SCAN, which misses that bar, though the sources themselves scatter by 0.1 to 0.3 eV. The shifts of metal–metal bonds in GaSe and InSe had the right sign and were 33% too small, but are too few for a test. No shift at a vacancy or a hydride was checked.", "series": "XPS shifts: oxygen vacancies in amorphous InGaZnO₄", "cell": {"name": "cell 2, site 164", "atoms_with_no_defect": "In24 Ga24 Zn24 O96", "side_Å": 12.93, "film's_density_g/cm³": 5.84}, "charge": "0", "metals_about_the_vacant_site_in_the_perfect_film": "InGaZn", "atoms_within_4_Å_of_the_defect_or_described_below,_by_their_numbers_in_this_cell,_xyz_in_Å": "the vacant site: 0.00 0.00 0.00; Ga 29: -0.50 0.52 -1.54; Zn 66: 1.57 -0.66 -0.59; In 11: -1.29 -1.36 1.51; O 149: -1.92 -1.98 -0.44; O 127: -0.63 0.25 2.73; O 87: 0.22 2.21 -2.07; O 107: -0.47 -0.72 -2.96; O 154: -2.34 0.90 -1.87; O 99: 2.93 -0.57 0.93; Zn 67: 1.73 2.49 -0.87; O 109: 2.72 0.92 -1.43; O 94: 0.21 -2.85 1.72; O 74: -3.07 0.25 1.29; O 159: 1.71 -2.49 -1.44; In 8: -1.94 1.81 2.13; O 80: 1.04 3.40 0.70; In 12: -3.53 -0.57 -0.71; O 119: -2.22 2.92 0.34; Zn 53: 0.27 -2.50 -2.74; Zn 49: 2.90 0.18 2.69", "about_this_form": ["In r²SCAN this form's highest filled level lies 0.3 to 0.7 eV under the conduction edge. "], "atoms": [{"line": "O 1s of atom 127", "is": "the most changed O within 4 Å", "neighbours_(and_how_many_O_each_metal_has)": "In at 2.11 Å (5 O), In at 2.12 Å (5 O), In at 2.13 Å (5 O)", "from_the_defect_Å": 2.81, "in_the_perfect_film": "In at 2.07 Å (5 O), In at 2.11 Å (5 O), In at 2.18 Å (6 O)", "moved_from_there_Å": 0.17, "initial-state_shift_in_r²SCAN_eV": 0.06, "of_which_the_change_from_the_perfect_film_eV": 0.45, "shift_with_the_hole_eV": {"r²SCAN": -0.16, "LAK": -0.14, "HSE06": -0.15}}, {"line": "Ga 2p of atom 29", "is": "a metal with a share of the trapped electrons", "neighbours": "O at 1.89, 1.90 and 1.91 Å; nearest metal Zn at 2.56 Å", "from_the_defect_Å": 1.7, "in_the_perfect_film": "O at 1.84, 1.84, 1.84 and 1.85 Å; nearest metal Zn at 2.94 Å", "moved_from_there_Å": 0.2, "s_electrons_gained_in_r²SCAN": 0.1, "initial-state_shift_in_r²SCAN_eV": -0.24, "of_which_the_change_from_the_perfect_film_eV": 0.21, "shift_with_the_hole_eV": {"r²SCAN": -0.94, "LAK": -0.97, "HSE06": -1.04}}, {"line": "Zn 2p of atom 66", "is": "a metal with a share of the trapped electrons", "neighbours": "O at 2.03, 2.04 and 2.13 Å; nearest metal Ga at 2.56 Å", "from_the_defect_Å": 1.8, "in_the_perfect_film": "O at 1.96, 1.97, 2.04 and 2.11 Å; nearest metal Zn at 2.84 Å", "moved_from_there_Å": 0.19, "s_electrons_gained_in_r²SCAN": 0.06, "initial-state_shift_in_r²SCAN_eV": 0.57, "of_which_the_change_from_the_perfect_film_eV": 0.67, "shift_with_the_hole_eV": {"r²SCAN": -0.14, "LAK": -0.18, "HSE06": -0.22}}], "other_atoms_within_4_Å": {"columns": "the atom (and its neighbours), its distance from the defect in Å, its initial-state shift in r²SCAN, and the change in that from the perfect film, in eV", "rows": ["In 11 (5 O, was 6 O) 2.41 0.22 0.57", "O 149 (In2Ga) 2.79 0.12 0.27", "O 87 (InGaZn) 3.04 -0.23 -0.12", "O 107 (InGaZn) 3.08 -0.43 -0.01", "O 154 (In2GaZn) 3.12 0.01 -0.18", "O 99 (Zn4) 3.13 0.29 0.10", "Zn 67 (4 O) 3.15 -0.04 0.00", "O 109 (Zn4) 3.21 -0.25 -0.05", "O 94 (In3) 3.34 -0.13 0.07", "O 74 (In3Zn) 3.34 -0.14 0.06", "O 159 (GaZn2) 3.35 -0.28 -0.07", "In 8 (5 O) 3.40 0.00 0.10", "O 80 (InGaZn2) 3.63 0.19 0.10", "In 12 (6 O) 3.64 -0.40 -0.14", "O 119 (In2Zn) 3.69 -0.45 0.07", "Zn 53 (4 O) 3.72 0.03 -0.04", "Zn 49 (4 O) 3.96 0.35 0.08"]}, "initial-state_shifts_in_r²SCAN_of_the_cell's_95_O": {"mean_change_from_the_perfect_film_of_the_12_within_4_Å_eV": 0.06, "greatest_eV": {"here": 0.78, "at_the_same_sites_in_the_perfect_film": 0.64}, "number_over_+0.8_eV": {"here": 0, "at_the_same_sites_in_the_perfect_film": 0}}, "mean_seconds_for_one_hole_on_16_vCPUs,_with_the_last_two_starting_from_r²SCAN's_orbitals": {"the start in PBEsol": 343, "r²SCAN": 441, "LAK": 533, "HSE06": 2926}, "run_times": ["r²SCAN ground state, with core levels and field gradients, in VASP, 2 runs (167 to 168 atoms): 791 to 1,333 s each on 16 vCPUs (AMD EPYC).", "single points with a core hole in r²SCAN, then LAK, then HSE06, in VASP, 3 runs (167 atoms): 3,753 to 4,575 s each on 16 vCPUs (AMD EPYC, Intel Xeon).", "LAK ground state, with core levels and field gradients, in VASP (167 atoms): 603 s on 16 vCPUs (Intel Xeon).", "HSE06 ground state, with core levels and field gradients, in VASP (167 atoms): 2,510 s on 16 vCPUs (AMD EPYC)."]}